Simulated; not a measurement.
{"formula": "Mg5Rh6Si", "space_group": "Cmmm", "property": "optical response and colour of a metal", "method": {"name": "r²SCAN", "program": "dft", "known_error": "In our tests on 21 metals, its reflectance near 633 nm missed the measured one by 4 percentage points in the median, but by 19 to 28 in copper, TiN and AuAl₂, and in an earlier test by 38 in VN."}, "notes": ["The spectrum is that of independent particles, without local fields or spin–orbit coupling. The free electrons' damping isn't calculated, but taken as 0.1 eV. The transitions between bands are smeared by 0.1 eV, and their lifetimes, which would smooth peaks and dips, are left out.", "A reflectance is a flat surface's at normal incidence, and the colour is that of its mirror reflection in daylight. They and ε are means over polarisations. The film is free-standing and has that mean ε, and the sunlight is AM1.5G. The sphere is far smaller than the wavelength, and a value for a range is a mean over photon energy.", "The lowest plasmon is taken as the first energy at which ε₁ rises through zero with an ε₂ under 2, or under 5 if that zero is sharp. The strongest peak of energy loss can lie far higher. Over 8 eV ε₁ often grazes zero, so the plasmon can be many eV wide, and another zero could have counted. Its energy hasn't been tested against measurement."], "structure": {"cell": {"a": 4.318, "b": 12.912, "c": 6.119}, "sites": [["Mg", "2a", 0, 0, 0], ["Mg", "4i", 0, 0.3323, 0], ["Mg", "4j", 0, 0.3283, 0.5], ["Rh", "4l", 0, 0.5, 0.2685], ["Rh", "8n", 0, 0.1579, 0.2598], ["Si", "2d", 0, 0, 0.5]], "relaxed_in": "r²SCAN", "starting_structure": "a calculated one from the Alexandria database"}, "values": {"unscreened_plasma_energy_of_free_electrons_eV": 5.6, "least_unscreened_plasma_energy_over_polarisations_eV": 5.4, "polarisation_of_plasmon_and_onset": "none, as they are those of the mean ε", "lowest_plasmon_eV": 17.57, "interband_onset_eV": null, "reflectance_percent": {"450 nm": 50, "550 nm": 54, "633 nm": 55, "650 nm": 55}, "permittivity_at_633_nm": {"ε1": -3.7, "ε2": 16}, "interband_ε2": {"0.5 eV": 61, "0.75 eV": 34, "1 eV": 20, "1.25 eV": 14, "1.5 eV": 12, "2 eV": 15, "3 eV": 9.8, "5 eV": 6.5}, "plasmonic_quality_−ε1/ε2_at_633_nm": 0.23, "colour_CIELAB": {"L*": 79, "a*": 0, "b*": 4, "C*": 4}, "sunlight_absorbed_by_an_opaque_piece_percent": 37, "daylight_through_a_10_nm_film_percent": 31, "width_of_hyperbolic_range_eV": 0.0, "absorption_of_a_small_sphere_in_water_um2_per_um3": {"400 to 700 nm": 22, "700 to 1350 nm": 7.1}, "mean_interband_ε2_from_800_to_2500_nm": 24}, "ground_state": {"method": "r²SCAN", "program": "dft", "energy_above_hull_meV_per_atom": 0, "magnetic_order": "none"}, "notes_on_the_results": {"notes": ["The free electrons' plasma energy is 5.60 eV (6.0 along a, 5.4 along b and 5.4 along c). The mean ε₁ first rises through zero at 4.36 eV, but with an ε₂ of 5.2 that is too damped to count as a plasmon. The lowest zero that is sharp, or has little loss, is the plasmon at 17.57 eV.", "Up to 8 eV, the mean ε₂ of the transitions between bands has local peaks of 16 at 1.9 eV and 6.5 at 5.1 eV. It is already over 1 at 0.3 eV, the lowest energy that is looked at, so no onset is given. A clear window, in which it stays under 1 just above the plasmon, is looked for only where the plasmon lies under 5 eV.", "Between 0.5 and 5 eV, a small sphere of it in water absorbs with its most prominent peak at 3.88 eV, where its cross-section for each volume is 64 μm² per μm³ and ε is −1.3 + 5.3i for the polarisation that absorbs most. The sphere's plasmon needs ε₁ near −3.5 and a small ε₂.", "From 5.19 eV to 5.57 eV, ε₁ is negative for one polarisation and positive for another, and that is the widest of several such stretches. But to count as hyperbolic it has to be larger in size than ε₂ in both, and no such range is 0.05 eV wide. Within that stretch it comes nearest at 5.47 eV, where ε is −0.35 + 6.2i along a, −0.26 + 5.7i along b and 0.39 + 6.5i along c."]}, "run_times": {"this_property": ["r²SCAN single point with independent-particle optics (12 atoms, 360 k-points, 83 empty bands, k·p interpolation between the k-points): 50 min on 4 vCPUs (Intel Xeon 6975P-C)."]}}